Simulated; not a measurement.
{"property": "formation energy and charge levels of a defect in a 2D semiconductor or insulator", "host": "monolayer MoSi₂N₄ (MoSi₂N₄ type (α₁))", "formula": "MoSi2N4", "defect": "Se on an outer site of N", "symbol": "Se_N", "series": ["Atoms on an outer site of N, in monolayer MoSi₂N₄, with what is put in changing", "Monolayers with Se on the site of an anion, with the host changing"], "method": "Plane-wave PAW DFT in our DFT code, on a free-standing monolayer that repeats only in its plane, with no symmetry and no vibrations. r²SCAN+rVV10 made 69 rough relaxations in a cell of 112 sites at one k-point, from different sites, remade bonds, random moves and net spins, and from the lowest neutral shapes among 120 relaxations in a learned potential. The search had no starts from the learned potential PET-MAD. In 3,051 other cases its starts gave a neutral form over 0.1 eV (4% of a typical gap) below the other first starts' in 1.0%, and such a form of another defect in 2.4%. That test covered only neutral states. r²SCAN+rVV10 relaxed the lowest few at each charge in the main cell of 252 sites at Γ, and HSE06, which has no dispersion here, relaxed the lowest few of those, and each charge's shape at the next. r²SCAN+rVV10 also tried HSE06's lowest. rev-vdW-DF2 relaxed only r²SCAN+rVV10's lowest, or failing that HSE06's. Each of these three functionals has its own lattice, which is held. Forces were brought under 0.025 eV/Å. The charges from −2 to +2 were tried. The screened hybrid is a single point on HSE06's structure. It is r²SCAN with a share of exact exchange that follows the sheet's calculated screening, from 10% at short range to 100% at long range. Spin–orbit coupling is only in the values that name it, which are single points with any moment along the normal. Each listed charge's lowest state in the main cell was tested by our DFT code's search for lower electronic states. A charged cell is corrected to a lone defect by our own form of the dielectric-slab correction (after Komsa and others, Phys. Rev. X 4, 031044), with r²SCAN+rVV10's static polarisabilities and the far atoms' potentials.", "lab_check_and_known_error": "This kind missed its lab check for levels, sites and ionisation energies, and passed it for the type of doping. The levels were measured by tunnelling in Mo and W dichalcogenides on substrates, while these sheets are free, and are themselves uncertain by 0.1 to 0.35 eV. With spin–orbit shifts added, HSE06's one-electron levels missed 21 measured depths by 0.30 eV on average (14% of the gap, against a mark of 10%), mostly by being shallower, and ordered 87% of clearly different pairs rightly. Its charge transition levels missed 12 by 0.29 eV (15%), the screened hybrid's by 0.27 (14%), and both ordered only 55% rightly. HSE06 had the measured type of doping in 24 of 26 cases, and the site, shape or spin in 10 of 14, some of them measured on thicker crystals, and two hosts' ionisation energies missed by 3% on average. Before doubtful measurements were set aside those were 25 of 29, 10 of 15 and, for three hosts, 6%. No formation energy was checked against a measurement. In r²SCAN+rVV10, and mostly in Mo and W dichalcogenides, a cell about twice as large moved formation energies and levels by 0.02 eV on average (under 1% of the mean energy or gap), though a shallow carrier's can move by 0.2. In that functional VASP repeated 49 formation energies to 0.02 eV on average (0.7% of their mean size), and 99 levels to under 0.01 eV (0.3% of the gap). In 59 cases from across this kind, a search with three times the starts found an HSE06 state that was over 0.1 eV lower (4% of a typical gap) at 10 of 195 charges, by up to 0.85 eV, though at none in a Mo or W dichalcogenide.", "definitions": "A defect counts as named while its guests stay near their sites and no other atom leaves its own by most of a bond. Other defects of the same atoms, such as swaps, weren't searched in full. Charge transition levels are thermodynamic, between the lowest shapes and spins found at each charge, and include the weakly screened energy of charging a sheet in vacuum. Of the band gaps, only the screened hybrid's and G₀W₀'s have that energy too, so a level just beyond another method's edge (a negative depth) can be inside a free sheet's gap. The screened hybrid's depths can be a few tenths of an eV too large, as its gap is mostly wider than G₀W₀'s and lacks spin–orbit coupling. A substrate or a dielectric would narrow the gap, and make donors and acceptors shallower. A carrier spreads over the cell if its mean weight on the outer half of the atoms is over 60% of that on all. A charge that is only such a carrier isn't counted, and a method that doesn't hold a charge has no value for its levels. A defect that is positive at mid-gap acts as a donor, and one that is negative as an acceptor, while a neutral one may still be a deep trap. There two charges are given where a level lies within 0.1 eV, and a neutral defect's spread carrier counts as given up. The screening length is 2π times the in-plane polarisability. One-electron levels are Kohn–Sham eigenvalues above that method's valence band, aligned by the far atoms with no charge correction. They're among the ten bands on either side of the last filled one, less those that spread over the cell. Without spin or spin–orbit coupling each holds two electrons. HSE06's solid reservoirs have r²SCAN+rVV10's cells, which are scaled to its own minimum unless they hold layers, chains or molecules. In a limit that is rich in one of the host's elements, the monolayer sets the other's, and no further compound is considered. A method in which the monolayer is unstable against its elements has no such limits. Heights count from the bent sheet, and nearest atoms are in Å from the defect's middle, with z along the normal. Moments are Hirshfeld's. A small v is a vacancy.", "notes": ["At the charge +2, r²SCAN+rVV10 didn't hold a further hole at the defect.", "In r²SCAN+rVV10 the level to the charge -2 lies well inside the conduction band, and isn't listed.", "In HSE06 the charge -1 is stable over less than 0.15 eV, which is within the method's error."], "host_values": {"lattice_constants_Å": {"HSE06": [2.883], "r²SCAN+rVV10": [2.89], "rev-vdW-DF2": [2.903]}, "bonds_in_HSE06_Å": {"Si–N": [1.73, 1.74], "Mo–N": [2.07]}, "band_gap_eV": {"HSE06": 2.28, "screened hybrid": 2.85, "r²SCAN+rVV10": 1.9, "rev-vdW-DF2": 1.77, "r²SCAN+rVV10 with spin–orbit coupling": 1.9, "G₀W₀ from r²SCAN, on HSE06's structure": 2.65}, "valence_band_from_the_vacuum_eV": {"HSE06": -5.79, "screened hybrid": -6.03, "r²SCAN+rVV10": -5.47, "rev-vdW-DF2": -5.58, "r²SCAN+rVV10 with spin–orbit coupling": -5.47}, "static_screening_length_in_r²SCAN+rVV10_Å": 49.4, "formation_energy_eV_per_formula_unit": {"HSE06": -7.01, "r²SCAN+rVV10": -7.9, "rev-vdW-DF2": -7.17}}, "formation_energy_when_neutral_eV": {"caution": "Some of these results are doubtful; see the notes after them.", "from solid Se (P3_121) and N₂ gas": {"HSE06": 4.11, "r²SCAN+rVV10": 4.35, "rev-vdW-DF2": 4.14}, "notes_on_the_results": {"caution": ["A carrier spreads over the cell, so this value depends on the cell's size. In r²SCAN+rVV10 it moves by +0.31 eV from Γ to the zone's boundary."]}}, "charge_with_the_Fermi_level_at_mid_gap": {"HSE06": "+1", "screened hybrid": "+1", "r²SCAN+rVV10": "+1", "rev-vdW-DF2": "+1"}, "charges_stable_within_the_gap": {"HSE06": [1, 0, -1], "screened hybrid": [1, 0, -1]}, "charge_transition_levels": [{"transition": "(+1/0)", "caution": "Some of these results are doubtful; see the notes after them.", "from_the_vacuum_eV": {"HSE06": -3.95, "screened hybrid": -3.88, "r²SCAN+rVV10": -3.93, "rev-vdW-DF2": -4.16, "r²SCAN+rVV10 with spin–orbit coupling": -3.93}, "above_the_valence_band_eV": {"HSE06": 1.84, "screened hybrid": 2.14, "r²SCAN+rVV10": 1.55, "rev-vdW-DF2": 1.42, "r²SCAN+rVV10 with spin–orbit coupling": 1.54}, "below_the_conduction_band_eV": {"HSE06": 0.44, "screened hybrid": 0.7, "r²SCAN+rVV10": 0.36, "rev-vdW-DF2": 0.34, "r²SCAN+rVV10 with spin–orbit coupling": 0.36}, "notes_on_the_results": {"caution": ["A carrier spreads over the cell, so this is a shallow, band-like level whose depth is mostly set by the cell's size, above all in the screened hybrid. In r²SCAN+rVV10 it moves by +0.31 eV from Γ to the zone's boundary."]}}, {"transition": "(0/-1)", "caution": "Some of these results are doubtful; see the notes after them.", "from_the_vacuum_eV": {"HSE06": -3.64, "screened hybrid": -3.65, "r²SCAN+rVV10": -3.69, "rev-vdW-DF2": -4.11, "r²SCAN+rVV10 with spin–orbit coupling": -3.69}, "above_the_valence_band_eV": {"HSE06": 2.15, "screened hybrid": 2.38, "r²SCAN+rVV10": 1.79, "rev-vdW-DF2": 1.47, "r²SCAN+rVV10 with spin–orbit coupling": 1.78}, "below_the_conduction_band_eV": {"HSE06": 0.13, "screened hybrid": 0.47, "r²SCAN+rVV10": 0.12, "rev-vdW-DF2": 0.3, "r²SCAN+rVV10 with spin–orbit coupling": 0.12}, "notes_on_the_results": {"caution": ["A carrier spreads over the cell at one of the two charges, so this value depends on the cell's size. In r²SCAN+rVV10 it moves by -0.31 eV from Γ to the zone's boundary."]}}], "agreement_of_the_methods": "HSE06, r²SCAN+rVV10 and rev-vdW-DF2 agree on the sign of the formation energy from the elements, and span 0.24 eV, or 6% of the largest. HSE06, screened hybrid, r²SCAN+rVV10 and rev-vdW-DF2 agree on its charge at mid-gap. From the vacuum, the 4 functionals' (+1/0) levels span 0.28 eV, or 12% of HSE06's gap. From the vacuum, the 4 functionals' (0/-1) levels span 0.47 eV, or 21% of HSE06's gap.", "states": [{"charge": 1, "method": "HSE06", "net_spin_μB": 0, "structure": "One Se lies 0.86 Å outwards from a site of N, with 3 Si at 2.30 Å.", "Bader_charges_e": ["Se -1.26"], "one_electron_levels_in_the_gap_eV": {"HSE06": [], "r²SCAN+rVV10 with spin–orbit coupling": []}, "charge_correction_eV": 1.17, "nearest_atoms": ["Se 0.00 0.00 4.34", "Si -1.60 0.92 2.97", "Si 0.00 -1.85 2.97", "Si 1.60 0.92 2.97", "N -1.42 0.82 1.28", "N 0.00 -1.64 1.28", "N 1.42 0.82 1.28", "N 2.96 0.00 3.47", "N -1.48 -2.56 3.47", "N -1.47 2.56 3.47", "N 1.48 -2.56 3.47", "N 1.47 2.56 3.47", "N -2.96 0.00 3.47"]}, {"charge": 0, "method": "HSE06", "net_spin_μB": 1, "structure": "One Se lies 0.85 Å outwards from a site of N, with 3 Si at 2.30 Å.", "largest_moments_μB": ["Mo 0.07", "Mo 0.07", "Mo 0.06", "Mo 0.06", "Mo 0.06", "Mo 0.06", "Mo 0.06"], "Bader_charges_e": ["Se -1.28"], "electrons_spread_over_the_cell": 1, "one_electron_levels_in_the_gap_eV": {"HSE06": [], "r²SCAN+rVV10 with spin–orbit coupling": []}, "nearest_atoms": ["Se 0.00 0.00 4.32", "Si 1.61 0.93 2.97", "Si -1.61 0.93 2.97", "Si 0.00 -1.85 2.97", "N 0.00 -1.63 1.28", "N -1.42 0.82 1.28", "N 1.42 0.82 1.28", "N 2.96 0.00 3.47", "N -1.48 -2.56 3.47", "N -1.48 2.56 3.47", "N 1.48 -2.56 3.47", "N 1.48 2.56 3.47", "N -2.96 0.00 3.47"], "next_states_found": [{"higher_by_eV": {"HSE06": 0.17}, "net_spin_μB": 1, "structure": "One Se lies 1.19 Å outwards and 0.15 Å sideways from a site of N, with 3 Si at 2.32 and 2.42 (×2) Å."}]}, {"charge": -1, "method": "HSE06", "net_spin_μB": 0, "structure": "One Se lies 1.49 Å outwards and 0.29 Å sideways from a site of N, with 3 Si at 2.32, 2.58 and 2.62 Å. Of the host's atoms, these have drawn together: Si–Si from 2.88 to 2.49 Å.", "Bader_charges_e": ["Se -1.04"], "one_electron_levels_in_the_gap_eV": {"HSE06": ["0.76: filled, 37% on Se, 32% on Si, 20% on N, 11% on Mo"], "r²SCAN+rVV10 with spin–orbit coupling": ["0.75 (×2): filled"]}, "charge_correction_eV": 1.18, "nearest_atoms": ["Se 0.12 0.08 4.98", "Si -1.49 0.56 3.01", "Si -0.25 -1.60 3.00", "Si 1.38 0.79 3.16", "N 1.26 0.72 1.37", "N -1.59 0.74 1.23", "N -0.14 -1.77 1.23", "N 1.28 -2.53 3.43", "N -1.54 2.36 3.43", "N -3.05 -0.10 3.50", "N -1.60 -2.61 3.49", "N 2.85 -0.08 3.49", "N 1.37 2.50 3.48"]}], "lowest_neutral_shapes_of_the_search": [{"method": "r²SCAN+rVV10, roughly, in the small cell", "above_the_lowest_eV": 0.0, "net_spin_μB": 1, "structure": "One Se lies 1.21 Å outwards and 0.14 Å sideways from a site of N, with 3 Si at 2.32 and 2.42 (×2) Å."}, {"method": "r²SCAN+rVV10, roughly, in the small cell", "above_the_lowest_eV": 0.18, "net_spin_μB": 1, "structure": "One Se lies 0.86 Å outwards from a site of N, with 3 Si at 2.30 Å."}, {"method": "r²SCAN+rVV10, roughly, in the small cell", "above_the_lowest_eV": 0.42, "net_spin_μB": 1, "structure": "One Se lies 0.81 Å outwards and 0.06 Å sideways from a site of N, with 3 Si at 2.27 (×2) and 2.41 Å. Of the host's atoms, these have drawn together: Si–Si from 2.89 to 2.52 Å (×2)."}, {"method": "r²SCAN+rVV10, roughly, in the small cell", "above_the_lowest_eV": 1.62, "net_spin_μB": 1, "structure": "One Si lies 1.33 Å outwards and 0.44 Å sideways from a site of Si, with 2 N at 1.73 Å and 1 Se at 2.30 Å. From it, that site's other neighbours are 1 N at 3.15 Å. One Se lies 1.06 Å outwards and 0.17 Å sideways from a site of N, with 3 Si at 2.30 and 2.33 (×2) Å. Those two sites are 1.73 Å apart."}], "run_times": ["r²SCAN+rVV10 single point in our DFT code (112 atoms): 21 s on 4 vCPUs (AMD EPYC).", "r²SCAN+rVV10 rough relaxations of the search, up to eight in turn, in our DFT code, 15 runs (112 atoms): 98 to 8,303 s each on 4 vCPUs (AMD EPYC 9755).", "relaxations with a learned potential, and not DFT (112 atoms): 11 s on one shared H100.", "r²SCAN+rVV10 single point in our DFT code, 5 runs (252 atoms): 46 to 324 s each on 16 vCPUs (AMD EPYC, AMD EPYC 9755).", "r²SCAN+rVV10 relaxation in our DFT code, 8 runs (252 atoms): 166 to 788 s each on 16 vCPUs (AMD EPYC 9755).", "HSE06 single point in our DFT code (252 atoms): 15 s on one H200.", "HSE06 relaxation in our DFT code, 6 runs (252 atoms): 14 to 36 s each on one H100.", "HSE06 search for a lower electronic state in our DFT code, 3 runs (252 atoms): 66 to 124 s each on one H100.", "r²SCAN+rVV10 search for a lower electronic state in our DFT code, 4 runs (252 atoms): 530 to 1,078 s each on 16 vCPUs (AMD EPYC 9755).", "screened hybrid single point in our DFT code (252 atoms): 31 s on one H200.", "screened hybrid single point with a search for a lower electronic state in our DFT code, 3 runs (252 atoms): 54 to 291 s each on one H100.", "rev-vdW-DF2 single point in our DFT code (252 atoms): 52 s on 16 vCPUs (AMD EPYC).", "rev-vdW-DF2 relaxation with a search for a lower electronic state in our DFT code, 3 runs (252 atoms): 190 to 610 s each on 16 vCPUs (AMD EPYC 9755).", "r²SCAN+rVV10 spin–orbit single point in our DFT code (252 atoms): 25 s on one H200.", "r²SCAN+rVV10 spin–orbit single point with a search for a lower electronic state in our DFT code, 3 runs (252 atoms): 27 to 74 s each on one H100."]}